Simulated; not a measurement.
{"material": "amorphous Hf₀.₅In₀.₅O₁.₅N₀.₁₇ on 4H-SiC", "family": "amorphous insulators on GaN and silicon carbide", "design": {"channel": "4H-SiC", "host": "Hf", "guest": "In", "share": 0.5, "nitrogen": 0.1}, "what": "one cell of amorphous Hf₀.₅In₀.₅O₁.₅N₀.₁₇", "formula": "Hf21In21N7O63", "method": "Quenched from the melt with the learned potential PET-MAD, which also gave the vibrations, and relaxed with its cell in r²SCAN (our DFT code). The gap with vibrations is from one snapshot, so its difference from the gap at rest is noisy. A gap is at Γ. It passes over one filled level for every 20 anions, and up to as many empty ones that are spread over fewer than ten atoms. The optical permittivity is from r²SCAN in VASP.", "check_against_measurements": {"summary": "Barriers for holes were compared with 18 photoemission values from three groups, mostly of simple oxides on GaN. A change of insulator within one group's values was 0.63 eV off, against 1.03 eV for predicting no change, but among the metal oxides alone it was hardly better than predicting no change. Barriers for electrons failed the same check (1.6 eV off, no better than no change), and oxynitrides, the interface's own dipole and the other properties are unchecked.", "properties": {"barrier for holes": {"bar": "missed, with an error in a change of 0.63 eV, where 0.5 was allowed and predicting no change gives 1.03", "least_change_taken_as_resolved": "0.65 eV"}}, "failed": {"barrier for electrons": "an error in a change of 1.63 eV, against a bar of 0.50 and 1.60 for predicting no change"}}, "known_limit": "Against 12 measured cases on GaN and SiC, ten of this method's conduction edges were within about 0.8 eV, as often high as low. MgO's was about 3 eV too low, and that of an oxide of Al and Ti 1.5 eV too high. So a change in the barrier for electrons between insulators was no better than predicting none.", "caveats": ["By our own rule, a cell is partly crystallised if its cations' strongest Bragg peak is over half a perfect crystal's. Glassy ones have 0.15 to 0.4 of it, and some lie between.", "The hybrid's gaps of these glasses can miss those of real films by about 2 eV either way. Silica's is 9.9 eV against a measured 8.9 (Afanas'ev and Stesmans, 2000), and MgO's barriers on GaN are 2.3 eV for holes and 0.1 for electrons, against a measured 1.2 and 2.8 (Supardan and colleagues, 2019)."], "quench_ps": 13.8, "partly_crystallised": false, "density_g_cm3": 7.685, "optical_permittivity_zz": 4.328, "gap_ev": {"r2scan": 2.394, "hse06": 3.269, "dielectric_dependent_pbe0": 3.84, "dielectric_dependent_pbe0_with_vibrations": 3.856}, "cations": {"Hf": {"anions_around": 6.0, "median_bond_angstrom": 2.093}, "In": {"anions_around": 5.095, "median_bond_angstrom": 2.16}}, "largest_force_left_ev_angstrom": 0.053, "structure_from_learned_potential": {"lattice_angstrom": [[11.611, 0.0, 0.0], [0.0, 11.611, 0.0], [0.0, 0.0, 11.611]], "sites_fractional": [["O", 0.4495, 0.4807, 0.5049], ["O", 0.2936, 0.9012, 0.0616], ["O", 0.8197, 0.2823, 0.2031], ["Hf", 0.1512, 0.4389, 0.6697], ["O", 0.5411, 0.5575, 0.0471], ["In", 0.8228, 0.8962, 0.3876], ["In", 0.7722, 0.9205, 0.1135], ["O", 0.7766, 0.0804, 0.4346], ["In", 0.4291, 0.5579, 0.8345], ["O", 0.0782, 0.9667, 0.0402], ["O", 0.2652, 0.7932, 0.5231], ["O", 0.2394, 0.3005, 0.5803], ["N", 0.5966, 0.1394, 0.8509], ["O", 0.0413, 0.17, 0.6455], ["O", 0.9895, 0.7949, 0.3461], ["In", 0.6602, 0.2852, 0.7616], ["Hf", 0.6661, 0.4639, 0.9605], ["In", 0.8946, 0.6476, 0.3037], ["O", 0.514, 0.4797, 0.2621], ["In", 0.1615, 0.2148, 0.44], ["O", 0.7657, 0.6105, 0.9616], ["Hf", 0.8916, 0.4358, 0.5505], ["Hf", 0.2306, 0.059, 0.018], ["Hf", 0.4072, 0.5775, 0.1558], ["O", 0.959, 0.4329, 0.709], ["O", 0.132, 0.8248, 0.8173], ["O", 0.6398, 0.7994, 0.0316], ["O", 0.5476, 0.4184, 0.8411], ["Hf", 0.2525, 0.7819, 0.9384], ["O", 0.1562, 0.9125, 0.2844], ["N", 0.3724, 0.1601, 0.692], ["O", 0.6713, 0.3701, 0.3836], ["Hf", 0.1185, 0.5059, 0.3833], ["O", 0.8317, 0.2795, 0.5244], ["N", 0.9966, 0.4536, 0.9753], ["O", 0.7851, 0.3767, 0.8567], ["In", 0.9624, 0.3042, 0.8614], ["O", 0.4614, 0.7376, 0.2012], ["Hf", 0.5579, 0.1505, 0.0287], ["N", 0.5878, 0.6624, 0.7859], ["O", 0.0576, 0.7806, 0.5799], ["Hf", 0.1232, 0.8896, 0.4509], ["O", 0.8462, 0.8971, 0.9349], ["O", 0.5055, 0.1508, 0.4675], ["O", 0.3106, 0.175, 0.3256], ["In", 0.4743, 0.8654, 0.069], ["Hf", 0.9017, 0.1113, 0.575], ["Hf", 0.1945, 0.1744, 0.7169], ["Hf", 0.1808, 0.7159, 0.6745], ["N", 0.0195, 0.5267, 0.2309], ["O", 0.6633, 0.9037, 0.7983], ["O", 0.7286, 0.5178, 0.5479], ["In", 0.8816, 0.1452, 0.287], ["O", 0.1938, 0.2009, 0.1018], ["Hf", 0.6308, 0.3442, 0.2127], ["In", 0.3801, 0.0354, 0.5373], ["O", 0.1784, 0.3556, 0.3202], ["O", 0.3292, 0.7142, 0.771], ["O", 0.9034, 0.9825, 0.7251], ["O", 0.8823, 0.7536, 0.1448], ["O", 0.7055, 0.0589, 0.0229], ["O", 0.2009, 0.0402, 0.5211], ["O", 0.9139, 0.137, 0.8925], ["O", 0.5924, 0.3111, 0.6033], ["In", 0.4922, 0.8034, 0.7451], ["Hf", 0.6663, 0.2184, 0.4698], ["O", 0.6336, 0.3053, 0.0401], ["O", 0.7614, 0.1426, 0.6852], ["O", 0.1296, 0.7294, 0.0608], ["O", 0.1787, 0.0641, 0.8529], ["O", 0.9112, 0.9848, 0.2168], ["In", 0.6979, 0.6643, 0.6389], ["O", 0.523, 0.6895, 0.4636], ["Hf", 0.7598, 0.0456, 0.8421], ["O", 0.2811, 0.4559, 0.116], ["In", 0.1236, 0.5488, 0.0784], ["O", 0.7336, 0.4758, 0.1358], ["O", 0.3914, 0.1152, 0.9616], ["In", 0.5452, 0.823, 0.3486], ["O", 0.1133, 0.5855, 0.7671], ["O", 0.4322, 0.9557, 0.3776], ["O", 0.7585, 0.7989, 0.5335], ["In", 0.9065, 0.4193, 0.1337], ["In", 0.3488, 0.6349, 0.4672], ["O", 0.4597, 0.2552, 0.1707], ["N", 0.8473, 0.6965, 0.7536], ["Hf", 0.4692, 0.1088, 0.2979], ["O", 0.9999, 0.1602, 0.4125], ["In", 0.4155, 0.3386, 0.6224], ["O", 0.3234, 0.4581, 0.7275], ["O", 0.7154, 0.6135, 0.3182], ["O", 0.6315, 0.1812, 0.2871], ["O", 0.9535, 0.5636, 0.4507], ["O", 0.5036, 0.0234, 0.1465], ["Hf", 0.4536, 0.0564, 0.8034], ["Hf", 0.7355, 0.7653, 0.8793], ["In", 0.901, 0.827, 0.6389], ["Hf", 0.0401, 0.8534, 0.1738], ["O", 0.0605, 0.3927, 0.513], ["Hf", 0.5994, 0.5236, 0.4228], ["O", 0.4702, 0.9485, 0.6593], ["In", 0.0117, 0.9707, 0.8715], ["O", 0.2698, 0.5866, 0.3139], ["O", 0.1952, 0.5716, 0.5502], ["O", 0.4201, 0.8894, 0.89], ["In", 0.9372, 0.5686, 0.8421], ["Hf", 0.2875, 0.2992, 0.1966], ["O", 0.1414, 0.3128, 0.8001], ["N", 0.6969, 0.8537, 0.2662], ["In", 0.6925, 0.6661, 0.1456], ["O", 0.956, 0.9563, 0.5015], ["O", 0.3408, 0.6402, 0.9884]]}, "structure_after_r2scan": {"lattice_angstrom": [[11.485, -0.077, 0.254], [-0.077, 11.78, -0.059], [0.254, -0.059, 11.61]], "sites_fractional": [["O", 0.4554, 0.4823, 0.511], ["O", 0.2848, 0.9016, 0.0605], ["O", 0.8245, 0.2865, 0.2007], ["Hf", 0.1528, 0.4407, 0.6739], ["O", 0.5191, 0.5444, 0.028], ["In", 0.8197, 0.8958, 0.3874], ["In", 0.7651, 0.9304, 0.1142], ["O", 0.7758, 0.0818, 0.4333], ["In", 0.4297, 0.5559, 0.8441], ["O", 0.0687, 0.9675, 0.0414], ["O", 0.2684, 0.7905, 0.5196], ["O", 0.245, 0.302, 0.5848], ["N", 0.5942, 0.1369, 0.8497], ["O", 0.0461, 0.1753, 0.6316], ["O", 0.9857, 0.7982, 0.3489], ["In", 0.6619, 0.2832, 0.7609], ["Hf", 0.6638, 0.4641, 0.9596], ["In", 0.9077, 0.645, 0.3102], ["O", 0.5189, 0.4836, 0.2596], ["In", 0.1607, 0.2161, 0.4489], ["O", 0.7601, 0.6141, 0.9621], ["Hf", 0.8953, 0.4325, 0.5546], ["Hf", 0.2224, 0.057, 0.0209], ["Hf", 0.406, 0.5701, 0.1626], ["O", 0.9598, 0.4373, 0.7107], ["O", 0.1307, 0.8279, 0.8176], ["O", 0.6369, 0.7987, 0.0357], ["O", 0.5538, 0.4188, 0.8313], ["Hf", 0.2487, 0.7823, 0.9345], ["O", 0.1579, 0.9095, 0.282], ["N", 0.3713, 0.1607, 0.6968], ["O", 0.6683, 0.3707, 0.3798], ["Hf", 0.1248, 0.5017, 0.3821], ["O", 0.8318, 0.28, 0.5214], ["N", 0.9977, 0.4599, 0.9745], ["O", 0.7858, 0.3762, 0.8558], ["In", 0.9584, 0.3071, 0.87], ["O", 0.4519, 0.7352, 0.1959], ["Hf", 0.5555, 0.1515, 0.0282], ["N", 0.5838, 0.6666, 0.7872], ["O", 0.0582, 0.7843, 0.5815], ["Hf", 0.1271, 0.8905, 0.4502], ["O", 0.8425, 0.8982, 0.9375], ["O", 0.5036, 0.153, 0.4644], ["O", 0.3073, 0.1725, 0.3264], ["In", 0.4667, 0.8652, 0.0696], ["Hf", 0.9035, 0.1133, 0.5695], ["Hf", 0.1909, 0.175, 0.718], ["Hf", 0.1797, 0.7186, 0.6731], ["N", 0.0327, 0.527, 0.2291], ["O", 0.6687, 0.9034, 0.7936], ["O", 0.7305, 0.5148, 0.5478], ["In", 0.8845, 0.148, 0.281], ["O", 0.1853, 0.1955, 0.1085], ["Hf", 0.6324, 0.3436, 0.2099], ["In", 0.3816, 0.037, 0.5414], ["O", 0.1822, 0.3524, 0.3246], ["O", 0.3277, 0.7144, 0.7683], ["O", 0.9085, 0.9859, 0.7252], ["O", 0.8889, 0.7477, 0.1491], ["O", 0.7042, 0.0635, 0.0205], ["O", 0.2016, 0.0366, 0.5226], ["O", 0.9154, 0.1377, 0.8931], ["O", 0.5948, 0.3033, 0.6034], ["In", 0.4918, 0.8032, 0.7381], ["Hf", 0.6667, 0.2208, 0.4629], ["O", 0.6313, 0.3062, 0.0362], ["O", 0.7693, 0.1457, 0.6905], ["O", 0.1216, 0.7333, 0.0588], ["O", 0.1784, 0.0663, 0.8542], ["O", 0.9056, 0.984, 0.2185], ["In", 0.7046, 0.6583, 0.6434], ["O", 0.5255, 0.6882, 0.4537], ["Hf", 0.7611, 0.0469, 0.841], ["O", 0.2844, 0.4471, 0.1203], ["In", 0.1369, 0.5508, 0.066], ["O", 0.7306, 0.4771, 0.1313], ["O", 0.3877, 0.1128, 0.9675], ["In", 0.5346, 0.8216, 0.34], ["O", 0.1138, 0.5891, 0.7694], ["O", 0.4323, 0.9583, 0.3784], ["O", 0.7594, 0.7954, 0.5355], ["In", 0.9093, 0.429, 0.1371], ["In", 0.3535, 0.6304, 0.4718], ["O", 0.4604, 0.2529, 0.1725], ["N", 0.8489, 0.6978, 0.7552], ["Hf", 0.4676, 0.1092, 0.2977], ["O", 0.0016, 0.1602, 0.4048], ["In", 0.4198, 0.3417, 0.6296], ["O", 0.3229, 0.4591, 0.7353], ["O", 0.7275, 0.6116, 0.3176], ["O", 0.6344, 0.1809, 0.2804], ["O", 0.9597, 0.5584, 0.4536], ["O", 0.5015, 0.0218, 0.1457], ["Hf", 0.448, 0.0569, 0.806], ["Hf", 0.7288, 0.7686, 0.8789], ["In", 0.898, 0.832, 0.6399], ["Hf", 0.0395, 0.8524, 0.1733], ["O", 0.0653, 0.3907, 0.5157], ["Hf", 0.6067, 0.5258, 0.4221], ["O", 0.4667, 0.9495, 0.661], ["In", 0.0103, 0.9691, 0.8723], ["O", 0.278, 0.5824, 0.3172], ["O", 0.1965, 0.5707, 0.5535], ["O", 0.4192, 0.8852, 0.8903], ["In", 0.9358, 0.5723, 0.8448], ["Hf", 0.2854, 0.2924, 0.1964], ["O", 0.1357, 0.3118, 0.8006], ["N", 0.6966, 0.8492, 0.2643], ["In", 0.7137, 0.6761, 0.1489], ["O", 0.9557, 0.9581, 0.5001], ["O", 0.3138, 0.6308, 0.9876]]}, "run_times": ["r²SCAN and HSE06 on the channel's crystal in our DFT code (8 atoms): 8 s on 16 vCPUs (Intel Xeon).", "melt, quench and vibrations of the glass with PET-MAD, 6 runs (112 atoms): 1,562 to 2,369 s each on 4 vCPUs (AMD EPYC, Intel Xeon).", "r²SCAN relaxation of the glass in our DFT code, 6 runs (112 atoms): 341 to 787 s each on 16 vCPUs (Intel Xeon).", "levels of the glass in our DFT code, once with HSE06 and twice with dielectric-dependent PBE0, 6 runs (112 atoms): 690 to 1,390 s each on 16 vCPUs (Intel Xeon).", "melt and quench of the insulator on the channel with PET-MAD, 10 runs (281 atoms): 722 to 1,488 s each on 16 vCPUs (AMD EPYC, Intel Xeon).", "r²SCAN relaxation of the stack in our DFT code, 10 runs (377 atoms): 362 to 804 s each on 16 vCPUs (Intel Xeon)."]}